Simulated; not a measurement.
{"formula": "TlF", "space_group": "Pbcm", "property": "Seebeck coefficient against doping and temperature", "of": {"carriers": "electrons"}, "method": {"name": "Boltzmann equation at a constant relaxation time, on r²SCAN's bands with spin–orbit coupling and without rVV10", "program": "The DFT code and BoltzTraP2 26.3.1", "known_error": "In our only tests with gaps over 1 eV in r²SCAN, on three oxides and TiCoSb, whose gaps reach 2.2 eV, it fell short of all 14 measured coefficients, typically by a third."}, "notes": ["BoltzTraP2 interpolated the bands from 500 k-points that symmetry leaves distinct, and misses further points near the edges by about 2 meV.", "Each mass is that of one parabolic band with as many electrons and the same conductivity or Seebeck coefficient.", "The values without an axis are for grains of all orientations side by side.", "While one sign of carrier conducts, the coefficient depends on how the relaxation time changes with energy, and not on its length. The second set of values has scattering in proportion to the density of states, which in doped crystals missed measurements by more, nearly always falling short, and sometimes had the wrong sign.", "The highest power factor is sought among the dopings of 10¹⁷ to 10²¹ per cm³ that give the coefficient the carriers' own sign, and leave the Fermi level within 0.5 eV of the gap.", "Doping only moves the Fermi level in the static crystal's bands, which is crude at 10²¹ per cm³. Phonon drag and polarons are left out, and whether the crystal can be so doped or so heated isn't calculated.", "The remaining notes are on the crystal's structure and ground state.", "Without spin–orbit coupling, the gap in r²SCAN+rVV10 of a halide of Tl or Pb is typically about 10% too narrow.", "With spin–orbit coupling a gap in r²SCAN+rVV10 is usually too narrow, so it needn't be nearer the real one than the gap without."], "values": {"net_doping_per_cm3": [1e+18, 1e+19, 1e+20, 1e+21], "seebeck_coefficient_microvolt_per_K": {"300 K": [-496, -300, -127, -30], "600 K": [-590, -392, -204, -62], "900 K": [-644, -446, -252, -92]}, "seebeck_coefficient_with_scattering_by_density_of_states_microvolt_per_K": {"300 K": [-450, -257, -91, -13], "600 K": [-540, -343, -158, -33], "900 K": [-592, -394, -203, -52]}, "seebeck_coefficient_by_axis_microvolt_per_K": {"a": {"300 K": [-498, -302, -126, -34], "600 K": [-589, -391, -202, -66], "900 K": [-644, -446, -253, -94]}, "b": {"300 K": [-494, -299, -136, -30], "600 K": [-599, -402, -214, -64], "900 K": [-653, -455, -261, -94]}, "c": {"300 K": [-495, -299, -123, -25], "600 K": [-584, -387, -198, -58], "900 K": [-637, -439, -246, -88]}}, "conductivity_over_relaxation_time_1e18_per_ohm_m_s": {"300 K": [0.067, 0.66, 6.4, 60], "600 K": [0.065, 0.65, 6.4, 59], "900 K": [0.063, 0.63, 6.3, 57]}, "conductivity_over_relaxation_time_by_axis_1e18_per_ohm_m_s": {"a": {"300 K": [0.056, 0.56, 5.5, 50], "600 K": [0.054, 0.54, 5.4, 50], "900 K": [0.053, 0.53, 5.3, 49]}, "b": {"300 K": [0.055, 0.54, 5.3, 58], "600 K": [0.055, 0.55, 5.6, 57], "900 K": [0.056, 0.56, 5.7, 56]}, "c": {"300 K": [0.089, 0.89, 8.5, 70], "600 K": [0.084, 0.84, 8.2, 69], "900 K": [0.08, 0.8, 7.9, 67]}}, "fermi_level_above_the_conduction_band_bottom_eV": {"300 K": [-0.09, -0.02, 0.06, 0.32], "600 K": [-0.23, -0.1, 0.03, 0.32], "900 K": [-0.39, -0.21, -0.01, 0.3]}, "conductivity_mass_in_electron_masses": {"300 K": [0.42, 0.43, 0.44, 0.47], "600 K": [0.44, 0.44, 0.44, 0.48], "900 K": [0.45, 0.45, 0.45, 0.49]}, "seebeck_mass_in_electron_masses": {"300 K": [1.0, 1.0, 1.1, 0.99], "600 K": [1.1, 1.1, 1.1, 1.1], "900 K": [1.1, 1.1, 1.1, 1.1]}, "highest_power_factor_over_relaxation_time_1e10_W_per_m_K2_s": {"300 K": 11, "600 K": 30, "900 K": 53}, "doping_at_that_power_factor_per_cm3": {"300 K": 1e+20, "600 K": 3e+20, "900 K": 4e+20}, "seebeck_coefficient_at_that_power_factor_microvolt_per_K": {"300 K": -108, "600 K": -133, "900 K": -142}, "gap_of_these_bands_eV": 3.0}, "structure": {"cell": {"a": 6.051, "b": 5.384, "c": 5.022}, "sites": [["Tl", "4d", 0.2384, 0.0132, 0.25], ["F", "4d", 0.3637, 0.5689, 0.25]], "relaxed_in": "r²SCAN+rVV10", "starting_structure": "a measured one from the Crystallography Open Database"}, "ground_state": {"method": "r²SCAN+rVV10", "program": "dft", "energy_above_hull_meV_per_atom": 0, "magnetic_order": "none"}, "notes_on_the_results": {"notes": ["The bands have a gap of 3.00 eV, against a gap of 3.16 eV without spin–orbit coupling.", "Within 0.3 eV of their bottom, the conduction bands have minima at a point near k = (0.5, 0.43, 0.4) (4 valleys) and at a point near k = (0.5, 0.5, 0.36) (2 valleys, 0.08 eV higher). Here k is in the reciprocal axes of the conventional cell. Valleys with a barrier of under 15 meV between them count as one.", "The remaining notes are on the crystal's structure and ground state.", "Its volume ends 6% smaller than in the measured structure from which it began. The calculation leaves out thermal and zero-point expansion."]}, "run_times": {"this_property": ["r²SCAN single point, 2 runs (8 atoms): 6 s (54 k-points) and 8 s (240 k-points) on 4 vCPUs (AMD EPYC).", "r²SCAN single point with band energies, 5 runs (8 atoms, 54 k-points): from 6 s (bands at 38 k-points) to 11 s (bands at 95 k-points) on 4 vCPUs (AMD EPYC), summing to 37 s.", "r²SCAN+SOC single point with band energies, 4 runs (8 atoms, 54 k-points): from 8 s (bands at 54 k-points) to 30 s (bands at 256 k-points) on 16 vCPUs (AMD EPYC), summing to 70 s.", "BoltzTraP2, band interpolation and Boltzmann transport (8 atoms, 8 bands, 500 irreducible k-points): 15 s on 4 vCPUs (Intel Xeon).", "BoltzTraP2, band interpolation and search for valleys (8 atoms, 8 bands, 500 irreducible k-points): 17 s on 4 vCPUs (AMD EPYC).", "Together these used 24 vCPU-minutes."]}}